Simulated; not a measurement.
{"formula": "FePS3", "space_group": "C2/m", "property": "an insulator's band gap by Slater's half-occupation idea, a semilocal stand-in for GW", "method": {"name": "the DFT-1/2 method, starting from the crystal as relaxed in r²SCAN+rVV10", "program": "VASP 6.6.1; Quantum ESPRESSO 7.5 for the free atoms' tabulated potentials", "in_general": "Ferreira, Marques and Teles's method (2008) adds to PBEsol the change in an atom's potential on losing half an electron, cut off to give the widest gap. It is self-consistent, without spin–orbit coupling. Quantum ESPRESSO's atomic code gives that change in the potential, and VASP the levels. Our own scripts trim the change, add it to the PAW data, choose the shells and radii, and find the band edges."}, "caution": "Some of these results are doubtful; see the notes after them.", "structure": {"cell": {"a": 5.864, "b": 10.304, "c": 6.692, "beta": 107.13}, "sites": [["Fe", "4g", 0, 0.1762, 0], ["P", "4i", 0.4473, 0, 0.8291], ["S", "4i", 0.2381, 0, 0.2394], ["S", "8j", 0.2467, 0.3336, 0.2481]], "relaxed_in": "r²SCAN+rVV10", "starting_structure": "a measured one from the Crystallography Open Database"}, "values": {"band_gap_in_PBEsol-1/2_in_eV": null, "excess_of_the_least_direct_gap_over_the_band_gap_in_PBEsol-1/2_in_eV": null}, "notes_on_the_results": {"notes": ["Band gap in PBEsol-1/2, by VASP, on the structure and in the magnetic order that r²SCAN+rVV10 gave: not settled, since it ended without a gap, and its open shell may be in other orbitals than the ground state's: it began from free atoms.", "Moments within atomic spheres in PBEsol-1/2: Fe 3.25 μB (r²SCAN+rVV10 has 3.43).", "The method is poor for magnets. In our tests the gaps of Fe₂O₃, MnO and NiO lay 0.6, 1.6 and 3.3 eV under the measured ones, Cr₂O₃'s wasn't widened, and CoO's and EuO's stayed closed. Both spins have the same correction here, but Doumont, Tran and Blaha (2019) did little better on the first five with one that depends on the spin."], "on_the_method": {"caveats": ["The method is poor for magnets. In our tests the gaps of Fe₂O₃, MnO and NiO lay 0.6, 1.6 and 3.3 eV under the measured ones, Cr₂O₃'s wasn't widened, and CoO's and EuO's stayed closed. Both spins have the same correction here, but Doumont, Tran and Blaha (2019) did little better on the first five with one that depends on the spin."]}}, "run_times": {"this_calculation": ["VASP, PBEsol-1/2 ground state and band-edge search, with the coarser runs that choose the correction (20 atoms, 48 k-points, spin-polarised): 69 min on 16 vCPUs (AMD EPYC)."]}}